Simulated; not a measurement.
{"title": "In in place of Si, by its depth in Si(001)-2×1, strained by −1.5% in its plane", "sort": "surface segregation", "process": "epitaxy on Si from the vapour, or its doping, pretreatment or contamination", "equation": "In (deep) + Si (shallow) → In (shallow) + Si (deep)", "surface": "Si(001)-2×1, strained by −1.5% in its plane: rows of dimers, eight to a cell. It is clean.", "series": [{"series": "surface segregation, as the dopant changes (crystal: Si; face: (001)-2×1; cover: none; strain: strained by −1.5% in its plane)", "what_changes": "the dopant", "here": "In"}, {"series": "surface segregation, as the strain changes (dopant: In; crystal: Si; face: (001)-2×1; cover: none)", "what_changes": "the strain", "here": "strained by −1.5% in its plane"}, {"series": "surface segregation, as the cover changes (dopant: In; crystal: Si; face: (001)-2×1; strain: strained by −1.5% in its plane)", "what_changes": "the cover", "here": "none"}], "method": {"slab": "The slab has 14 atomic layers, and was built, before its strain, at the bulk's r²SCAN+rVV10 lattice constants. Its lowest two layers are held, as is the underside's ending of H. The top's reconstruction and cover were chosen, and weren't tested against others. The dopant was relaxed from the lattice's sites. No other form, such as an interstitial, was searched for. For this record DFT relaxed all but the 64 held atoms of the slab's 256 (InSi₂₂₃H₃₂), in a periodic cell of 15.14 by 15.14 Å at 90° (2.29 nm²) that is 32.5 Å high.", "dft": "Plane-wave PAW DFT in our DFT code, with a cutoff of 510 eV (around which the plane waves fade out), the single k-point (0.25, 0.25), Gaussian smearing of 0.02 eV and a dipole correction. Structures were converged on r²SCAN+rVV10's own forces, to 0.03 eV/Å unless a doubt says otherwise, by our optimiser, in which a learned potential only chooses the next point. Each energy is then a single point with a search for lower electronic states, magnetic ones included. The values in HSE06-D3(BJ), rev-vdW-DF2 and RPBE are such single points on r²SCAN+rVV10's structures, and not those methods' own minima or saddles. RPBE has no dispersion term, so can put a state that dispersion binds, as it does a large adsorbed molecule, far too high.", "search": "Each slab was relaxed by DFT from the built lattice, with no search for rebuilt forms, so a lower form may exist. DFT also began from forms that like cases had found.", "warnings": "The optimiser's points go through the program's interface for dynamics, which can warn of a trajectory's energy whenever the search jumps to an unrelated structure. A real change of electronic state at a given structure shows against its single point, and is then listed as a doubt."}, "known_errors": ["This sort of step missed our check against measurements. Against 6 measured segregation enthalpies on Si(001) and Ge(001), r²SCAN+rVV10 was off by 0.29 eV on average (53% of their mean size), and too low in 4. On the same structures the error was 0.30 eV (53%) in HSE06-D3(BJ), 0.26 eV (47%) in rev-vdW-DF2, 0.28 eV (51%) in RPBE. Of 9 differences over 0.3 eV between those cases, r²SCAN+rVV10 had the right sign in 8, and was off by 0.39 eV (72%) on average. The references are all one laboratory's, from growth that may not have reached equilibrium, and no compound was checked.", "On our structures, mostly of non-metals, VASP's single points repeated 133 of r²SCAN+rVV10's barriers to 0.008 eV on average (1% of their mean size), and 159 reaction energies to 0.012 eV (1%). A finer k-mesh moved such values by under 0.01 eV on average (under 1%), and by 0.17 eV at most.", "Segregation energies can depend more on the k-mesh than that average, where the dopant gives a carrier. A dopant can also give its carrier to the surface's own states, and its energy then needn't have levelled off by the deep reference's layer.", "Energies are electronic ones, extrapolated to no smearing, with no zero-point, thermal or entropy terms and no spin–orbit coupling. They hold for this slab and coverage, and the slab's size wasn't varied for this case."], "doubts": ["Some of these results are doubtful; see the notes after them."], "values": [{"quantity": "segregation energy to the top atomic layer", "definition": "The neutral slab's energy with the In atom there, less that with it in the ninth atomic layer, so it's negative where the shallower site is favoured. There is one In atom to 229 Å² of the face, so neither state is the dilute bulk's. A state whose carrier was spread out was also relaxed from the structure and moments of one in which it's trapped.", "eV": {"r²SCAN+rVV10": -1.64, "HSE06-D3(BJ)": -1.68, "rev-vdW-DF2": -1.59, "RPBE": -1.65}, "agreement": "The slab's 3 methods with dispersion agree on the sign, and span 0.09 eV, or 5% of r²SCAN+rVV10's value. RPBE, without dispersion, has the same sign as r²SCAN+rVV10."}, {"quantity": "segregation energy to the second atomic layer", "definition": "As for the value before, at this site.", "eV": {"r²SCAN+rVV10": -0.97, "HSE06-D3(BJ)": -1.04, "rev-vdW-DF2": -0.84, "RPBE": -0.84}, "agreement": "The slab's 3 methods with dispersion agree on the sign, and span 0.20 eV, or 21% of r²SCAN+rVV10's value. RPBE, without dispersion, has the same sign as r²SCAN+rVV10."}, {"quantity": "segregation energy to the third atomic layer (between the dimer rows)", "definition": "As for the value before, at this site.", "eV": {"r²SCAN+rVV10": -0.54, "HSE06-D3(BJ)": -0.53, "rev-vdW-DF2": -0.53, "RPBE": -0.57}, "agreement": "The slab's 3 methods with dispersion agree on the sign, and span 0.01 eV, or 2% of r²SCAN+rVV10's value. RPBE, without dispersion, has the same sign as r²SCAN+rVV10."}, {"quantity": "segregation energy to the third atomic layer (under a dimer row)", "definition": "As for the value before, at this site.", "eV": {"r²SCAN+rVV10": -1.0, "HSE06-D3(BJ)": -0.96, "rev-vdW-DF2": -0.82, "RPBE": -0.78}, "agreement": "The slab's 3 methods with dispersion agree on the sign, and span 0.18 eV, or 18% of r²SCAN+rVV10's value. RPBE, without dispersion, has the same sign as r²SCAN+rVV10."}, {"quantity": "segregation energy to the fourth atomic layer (between the dimer rows)", "definition": "As for the value before, at this site.", "eV": {"r²SCAN+rVV10": -0.37, "HSE06-D3(BJ)": -0.38, "rev-vdW-DF2": -0.35, "RPBE": -0.37}, "agreement": "The slab's 3 methods with dispersion agree on the sign, and span 0.03 eV, or 8% of r²SCAN+rVV10's value. RPBE, without dispersion, has the same sign as r²SCAN+rVV10."}, {"quantity": "segregation energy to the fourth atomic layer (under a dimer row)", "definition": "As for the value before, at this site.", "eV": {"r²SCAN+rVV10": -0.84, "HSE06-D3(BJ)": -0.67, "rev-vdW-DF2": -0.58, "RPBE": -0.62}, "agreement": "The slab's 3 methods with dispersion agree on the sign, and span 0.26 eV, or 31% of r²SCAN+rVV10's value. RPBE, without dispersion, has the same sign as r²SCAN+rVV10."}, {"quantity": "segregation energy to the sixth atomic layer", "definition": "As for the value before, at this site.", "eV": {"r²SCAN+rVV10": -0.08, "HSE06-D3(BJ)": -0.1, "rev-vdW-DF2": -0.07, "RPBE": -0.06}, "agreement": "The slab's 3 methods with dispersion agree on the sign, and span 0.03 eV. RPBE, without dispersion, has the same sign as r²SCAN+rVV10."}], "notes": ["HSE06-D3(BJ)'s values are less sure, since the program warned of the state “In in the top atomic layer”, the state “In in the second atomic layer”, the state “In in the third atomic layer (between the dimer rows)”, the state “In in the third atomic layer (under a dimer row)”, the state “In in the fourth atomic layer (between the dimer rows)”, the state “In in the fourth atomic layer (under a dimer row)”, the state “In in the sixth atomic layer” and the state “In in the ninth atomic layer” (dispersion reference change, gap may close)."], "states": {"about": "All of these are r²SCAN+rVV10's, unless a key names another method. An atom's number is its place in the cell, and a bonded neighbour is any atom within about 1.3 times the sum of the covalent radii, which at a saddle can be a mere contact. Bader's charges are left out where their basins were doubtful, and on a slab with covalent bonds between like atoms, where their signs can mislead. Löwdin's are on another scale, and are too positive by the electrons that their orbitals miss, as their mean shows. Atoms' moments are Hirshfeld's. A slab's gap and edges are those of the whole thin slab at its k-points, surface states and underside included, so they aren't the material's own. Those points omit Γ, so they can overstate even the slab's gap, and serve only to compare states. The dipole is the whole cell's, and is positive where its positive end is on top.", "each": [{"state": "In in the top atomic layer", "formula": "InSi₂₂₃H₃₂", "forms_relaxed_by_dft": 4, "bonded_neighbours_Å": {"In11": "Si12 2.61, Si23 2.63, Si27 2.64"}, "loewdin_charges_e": {"In11": 0.27, "mean of all atoms": 0.04}, "moments_muB": {"cell": 1.0, "Si27": 0.14, "Si23": 0.13, "In11": 0.12}, "gap_eV": {"r²SCAN+rVV10": 0.29, "HSE06-D3(BJ)": 0.56}, "band_edges_from_the_vacuum_eV": {"r²SCAN+rVV10": {"highest_filled": -5.18, "lowest_empty": -4.9}, "HSE06-D3(BJ)": {"highest_filled": -5.35, "lowest_empty": -4.8}}, "dipole_e_Å": -0.26, "positions_Å": "In11 8.71 7.57 24.66; Si12 11.26 7.58 25.19; Si23 7.65 5.49 23.46; Si27 7.65 9.66 23.45"}, {"state": "In in the second atomic layer", "formula": "InSi₂₂₃H₃₂", "forms_relaxed_by_dft": 5, "bonded_neighbours_Å": {"In23": "Si11 2.50, Si7 2.53, Si38 2.57, Si39 3.06"}, "loewdin_charges_e": {"In23": 0.14, "mean of all atoms": 0.04}, "moments_muB": {"cell": 1.0, "Si12": 0.5}, "gap_eV": {"r²SCAN+rVV10": 0.6, "HSE06-D3(BJ)": 0.92}, "band_edges_from_the_vacuum_eV": {"r²SCAN+rVV10": {"highest_filled": -5.23, "lowest_empty": -4.64}, "HSE06-D3(BJ)": {"highest_filled": -5.4, "lowest_empty": -4.47}}, "dipole_e_Å": -0.23, "positions_Å": "Si7 8.32 3.19 25.34; Si11 8.43 7.30 24.12; In23 7.22 5.11 24.11; Si38 5.57 5.60 22.20; Si39 9.46 5.95 22.20"}, {"state": "In in the third atomic layer (between the dimer rows)", "formula": "InSi₂₂₃H₃₂", "forms_relaxed_by_dft": 3, "bonded_neighbours_Å": {"In38": "Si23 2.52, Si22 2.53, Si54 2.60, Si58 2.61"}, "loewdin_charges_e": {"In38": 0.0, "mean of all atoms": 0.04}, "moments_muB": {"cell": 1.0, "Si54": 0.11, "Si58": 0.11}, "gap_eV": {"r²SCAN+rVV10": 0.15, "HSE06-D3(BJ)": 0.36}, "band_edges_from_the_vacuum_eV": {"r²SCAN+rVV10": {"highest_filled": -5.32, "lowest_empty": -5.17}, "HSE06-D3(BJ)": {"highest_filled": -5.51, "lowest_empty": -5.14}}, "dipole_e_Å": -0.38, "positions_Å": "Si22 3.54 5.87 23.78; Si23 7.82 5.49 23.78; In38 5.68 5.68 22.45; Si54 5.65 3.72 20.74; Si58 5.71 7.64 20.74"}, {"state": "In in the third atomic layer (under a dimer row)", "formula": "InSi₂₂₃H₃₂", "forms_relaxed_by_dft": 2, "bonded_neighbours_Å": {"In39": "Si59 2.53, Si55 2.59, Si23 2.70, Si24 2.72, Si11 2.93, Si8 3.00"}, "loewdin_charges_e": {"In39": 0.09, "mean of all atoms": 0.04}, "moments_muB": {"cell": 1.0, "Si12": 0.41}, "gap_eV": {"r²SCAN+rVV10": 0.49, "HSE06-D3(BJ)": 0.78}, "band_edges_from_the_vacuum_eV": {"r²SCAN+rVV10": {"highest_filled": -5.09, "lowest_empty": -4.6}, "HSE06-D3(BJ)": {"highest_filled": -5.19, "lowest_empty": -4.41}}, "dipole_e_Å": -0.23, "positions_Å": "Si8 10.40 3.81 24.32; Si11 8.31 7.43 24.31; Si23 7.39 5.42 23.86; Si24 11.62 5.67 23.93; In39 9.51 5.77 22.22; Si55 9.41 3.74 20.62; Si59 9.54 7.66 20.55"}, {"state": "In in the fourth atomic layer (between the dimer rows)", "formula": "InSi₂₂₃H₃₂", "forms_relaxed_by_dft": 3, "bonded_neighbours_Å": {"In58": "Si75 2.52, Si74 2.54, Si38 2.56, Si42 2.58"}, "loewdin_charges_e": {"In58": -0.01, "mean of all atoms": 0.04}, "moments_muB": {"cell": 1.0}, "gap_eV": {"r²SCAN+rVV10": 0.1, "HSE06-D3(BJ)": 0.27}, "band_edges_from_the_vacuum_eV": {"r²SCAN+rVV10": {"highest_filled": -5.23, "lowest_empty": -5.13}, "HSE06-D3(BJ)": {"highest_filled": -5.39, "lowest_empty": -5.12}}, "dipole_e_Å": -0.27, "positions_Å": "Si38 5.70 5.54 22.48; Si42 5.65 9.60 22.46; In58 5.73 7.55 20.89; Si74 3.77 7.59 19.27; Si75 7.65 7.55 19.26"}, {"state": "In in the fourth atomic layer (under a dimer row)", "formula": "InSi₂₂₃H₃₂", "forms_relaxed_by_dft": 4, "bonded_neighbours_Å": {"In59": "Si76 2.56, Si75 2.56, Si39 2.76, Si43 2.76"}, "loewdin_charges_e": {"In59": 0.13, "mean of all atoms": 0.04}, "moments_muB": {"cell": 1.0, "Si3": 0.56}, "gap_eV": {"r²SCAN+rVV10": 0.5, "HSE06-D3(BJ)": 0.82}, "band_edges_from_the_vacuum_eV": {"r²SCAN+rVV10": {"highest_filled": -5.1, "lowest_empty": -4.6}, "HSE06-D3(BJ)": {"highest_filled": -5.22, "lowest_empty": -4.4}}, "dipole_e_Å": -0.3, "positions_Å": "Si39 9.47 5.22 22.41; Si43 9.47 9.92 22.41; In59 9.48 7.57 20.96; Si75 7.44 7.57 19.41; Si76 11.52 7.57 19.42"}, {"state": "In in the sixth atomic layer", "formula": "InSi₂₂₃H₃₂", "forms_relaxed_by_dft": 3, "bonded_neighbours_Å": {"In87": "Si103 2.51, Si71 2.51, Si102 2.52, Si75 2.54"}, "loewdin_charges_e": {"In87": -0.03, "mean of all atoms": 0.04}, "moments_muB": {"cell": 1.0}, "gap_eV": {"r²SCAN+rVV10": 0.12, "HSE06-D3(BJ)": 0.29}, "band_edges_from_the_vacuum_eV": {"r²SCAN+rVV10": {"highest_filled": -5.19, "lowest_empty": -5.06}, "HSE06-D3(BJ)": {"highest_filled": -5.35, "lowest_empty": -5.06}}, "dipole_e_Å": -0.26, "positions_Å": "Si71 7.55 3.65 19.52; Si75 7.43 7.71 19.50; In87 7.55 5.66 18.01; Si102 5.55 5.71 16.47; Si103 9.58 5.66 16.54"}, {"state": "In in the ninth atomic layer", "formula": "InSi₂₂₃H₃₂", "forms_relaxed_by_dft": 3, "bonded_neighbours_Å": {"In139": "Si123 2.50, Si122 2.51, Si151 2.52, Si155 2.52"}, "loewdin_charges_e": {"In139": -0.04, "mean of all atoms": 0.04}, "moments_muB": {"cell": 1.0}, "gap_eV": {"r²SCAN+rVV10": 0.1, "HSE06-D3(BJ)": 0.24}, "band_edges_from_the_vacuum_eV": {"HSE06-D3(BJ)": {"highest_filled": -5.38, "lowest_empty": -5.14}}, "dipole_e_Å": -0.25, "positions_Å": "Si122 5.54 7.61 15.33; Si123 9.59 7.55 15.40; In139 7.59 7.57 13.89; Si151 7.60 5.57 12.37; Si155 7.55 9.58 12.37"}]}, "notes_on_the_results": {"doubts": ["In the deep reference the dopant's carrier is spread out, while with the dopant in some shallower sites it's trapped on one other atom. Those values include that trapping, which a hybrid tends to favour.", "The slab is bonded otherwise in the state “In in the fourth atomic layer (under a dimer row)” than in “In in the ninth atomic layer” (Si7–Si39 and Si15–Si43 formed), so the energy between them includes that rebuilding."]}, "run_times": ["a run of our DFT code that needed more memory, 26 runs (256 atoms): 349 to 2,374 s each on 16 vCPUs (AMD EPYC, Intel Xeon).", "r²SCAN+rVV10 relaxation in our DFT code, with the learned potential PET-MAD choosing the steps, 26 runs (256 atoms): 295 to 2,372 s each on 32 vCPUs (AMD EPYC, Intel Xeon).", "r²SCAN+rVV10 single point in our DFT code, with a search for lower electronic states, 27 runs (256 atoms): 282 to 1,357 s each on 16 vCPUs (AMD EPYC, Intel Xeon).", "r²SCAN+rVV10 relaxation in our DFT code, with the learned potential PET-MAD choosing the steps (256 atoms): 592 s on 16 vCPUs (AMD EPYC).", "rev-vdW-DF2 single point in our DFT code, with a search for lower electronic states, 8 runs (256 atoms): 220 to 1,099 s each on 16 vCPUs (AMD EPYC, Intel Xeon).", "RPBE single point in our DFT code, with a search for lower electronic states, 8 runs (256 atoms): 354 to 1,488 s each on 16 vCPUs (AMD EPYC, Intel Xeon).", "HSE06-D3(BJ) single point in our DFT code, with a search for lower electronic states, 7 runs (256 atoms): 35 to 45 s each on one H100.", "HSE06-D3(BJ) single point in our DFT code, with a search for lower electronic states (256 atoms): 762 s on 32 vCPUs (AMD EPYC)."]}